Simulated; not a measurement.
{"formula": "Ge4Se3S", "space_group": "P-1", "property": "a dopant's or impurity's charge states, levels and formation energy", "of": {"defect": "Sr on Ge's site", "site": ["Ge", "2i", 0.2437, 0.8702, 0.3798]}, "series": ["Guests on Ge's site in Ge4Se3S (P-1)", "Sr on Ge's site in different crystals"], "results": {"r²SCAN+rVV10": {"method": {"name": "r²SCAN+rVV10 supercell at one k-point, searched from several starting structures in PBEsol, corrected for its size, and set against HSE06's band edges, with the energies of the states that are stable or nearly so from a larger supercell of 144 atoms at four k-points", "program": "VASP 6.6.1 for the supercells and the alignment of the band edges, and our DFT code for the host's permittivities, gap in HSE06 and competing phases, with our own scripts for the search, the relaxations and the size correction", "known_error": "As it's run here, against 16 measured levels of s and p elements on a site (12 in Si or Ge), this method was 0.09 eV off on average, or 7% of the gap (34% at worst), where guessing mid-gap is 31% off. That passed our mark. It gave no value for 2 more. The tests of the method as it's run here weren't blind: the calculation, and our rules for which values count, were refined after results on those cases had been seen, though nothing was fitted to them. Formation energies were checked only for 8 interstitial 3d metals in Si, and were 0.43 eV (16%) from measured ones on average, and mostly too low.", "formation_energies": "They are VASP's, all lowered by 0.02 eV, which is our DFT code's difference from it on single points at a charge of 0, each with its own elements. That is because VASP's PAW files here are lighter."}, "values": {"host_band_gap_in_HSE06_eV": 1.46, "stable_charges": [0], "transition_levels": [], "formation_energy_with_fermi_level_at_valence_band_top_eV": {"0": 0.78}, "formation_energy_with_fermi_level_in_mid_gap_eV": 0.78, "growth_for_these_energies": {"favours_the_defect": "most", "chemical_potentials_from_elements_at_0_K_eV": {"Sr": -4.66, "Ge": 0.0}, "in_equilibrium_with": ["the phases into which the crystal would decompose, in its place", "elemental Ge", "solid GeS₂ from the Materials Project", "solid Sr₂Ge₂S₅ (structure by analogy)"]}}, "bader_charges": {"method": "Bader's partition of r²SCAN+rVV10's density in our DFT code, on VASP's structures and spins, in units of e. They are usually much smaller than formal charges.", "by_the_cell's_charge": {"0": {"guest": 1.49, "atom_that_it_replaces": 0.75, "nearest_neighbours": [{"element": "Ge", "count": 2, "mean_charge": 0.65, "in_the_perfect_crystal": 0.74}, {"element": "Se", "count": 4, "mean_charge": -0.78, "in_the_perfect_crystal": -0.68}, {"element": "S", "count": 3, "mean_charge": -0.94, "in_the_perfect_crystal": -0.86}]}}}, "second_code": {"method": "Our DFT code repeated the stable states in r²SCAN+rVV10 as single points on VASP's structures and spins, with its own PAW files and its own energies of the elements. It then searched each for a lower electronic state, with the spin free and the atoms held. The structures, the band edges, any change in a larger supercell and any hydrogen-like estimate are taken from the first calculation, so those aren't checked.", "formation_energy_from_the_elements_in_mid_gap": {"VASP_eV": -3.86, "dft_eV": -3.88, "difference_as_percent": -0.4}, "search_by_charge": {"0": "It found no state more than 0.05 eV lower."}}}, "HSE06": {"method": {"name": "HSE06 supercell at one k-point, with the atoms relaxed from where r²SCAN+rVV10 left them after a search in PBEsol, and corrected for its size, with r²SCAN+rVV10's changes of energy in a larger supercell of 144 atoms at four k-points", "program": "Our DFT code, after the semilocal runs in VASP 6.6.1, with our own scripts for the search, the relaxations and the size correction", "known_error": "As it's run here, against 18 measured levels of s and p elements on a site (13 in Si or Ge), this method was 0.08 eV off on average, or 9% of the gap (36% at worst), and mostly too high, where guessing mid-gap is 32% off. That passed our mark. The tests of the method as it's run here weren't blind: the calculation, and our rules for which values count, were refined after results on those cases had been seen, though nothing was fitted to them."}, "values": {"host_band_gap_eV": 1.47, "stable_charges": [0], "transition_levels": []}}, "DD-RSH-CAM": {"method": {"name": "DD-RSH-CAM supercell at one k-point, with the atoms relaxed from where r²SCAN+rVV10 left them after a search in PBEsol, and corrected for its size, with r²SCAN+rVV10's changes of energy in a larger supercell of 144 atoms at four k-points", "program": "Our DFT code, after the semilocal runs in VASP 6.6.1, with our own scripts for the search, the relaxations and the size correction", "known_error": "As it's run here, against 16 measured levels of s and p elements on a site (13 in Si or Ge), this method was 0.10 eV off on average, or 10% of the gap (42% at worst), and mostly too high, where guessing mid-gap is 31% off. That passed our mark. It gave no value for 2 more. The tests of the method as it's run here weren't blind: the calculation, and our rules for which values count, were refined after results on those cases had been seen, though nothing was fitted to them."}, "values": {"host_band_gap_eV": 1.41, "stable_charges": [0], "transition_levels": []}}}, "agreement": "The functionals r²SCAN+rVV10, HSE06 and DD-RSH-CAM agree that this defect stays neutral, with no donor or acceptor level. These results aren't independent: the hybrids start from r²SCAN+rVV10's structures and spins, or from each other's, and try no other charge, and r²SCAN+rVV10 takes HSE06's band edges.", "formation_energy_from_the_elements_in_mid_gap": {"about": "The guest comes from its element at 0 K, and any atom that it replaces returns to its own, so no compound limits their chemical potentials. The Fermi level is in the middle of HSE06's gap, and each method has its own lowest charge there. The elements have r²SCAN's structures and magnetic orders in each method, but for weak moments and moves worth under 0.05 eV, and any change that r²SCAN found in a larger supercell is added in each. Unless it's noted otherwise, the r²SCAN and rev-vdW-DF2 values are VASP's, shifted by our DFT code's difference from it on single points in r²SCAN. The HSE06 value comes from the same code and supercells as its levels, with no dispersion forces. The rev-vdW-DF2 value comes from single points in VASP on r²SCAN's structures and spins, at each charge within 0.5 eV of the lowest in r²SCAN. HSE06's and rev-vdW-DF2's formation energies haven't been checked against measurements.", "r²SCAN+rVV10": {"program": "VASP, shifted towards our DFT code", "charge": 0, "energy_eV": -3.88}, "HSE06": {"program": "our DFT code", "charge": 0, "energy_eV": -3.62, "by_charge_with_fermi_level_at_valence_band_top_eV": {"0": -3.62}}, "rev-vdW-DF2": {"program": "VASP, shifted towards our DFT code", "charge": 0, "energy_eV": -3.26}, "agreement": {"on_the_sign": "they agree", "spread_eV": 0.62, "spread_as_percent_of_the_mean_size": 17}}, "explaining_quantities": {"about": "These are for the first supercell, and the charges that came out stable, except those whose energy is only an estimate. Each functional relaxes from the last one's structure, and stops once it's predicted to gain under 8 meV more (16 in r²SCAN, after its first step), so distances may be a few hundredths of an Å off its own minimum, or still the last one's. One k-point can split bonds that should be equal, by as much as 6% for a soft centre in a narrow gap, and so a splitting of that size doesn't show a real distortion. A guest's move off its site may be false too. Orbitals are Kohn–Sham ones at the supercell's one k-point, which misses the band edges, and count from that functional's own valence-band top with no correction for the cell's charge, so they aren't transition levels. The nearest atoms needn't all be bonded.", "host_band_edges_on_r²SCAN+rVV10's_structure_with_the_mean_potentials_aligned": {"r²SCAN+rVV10": {"valence_band_top_eV": 0.0, "conduction_band_bottom_eV": 1.1}, "HSE06": {"valence_band_top_eV": -0.16, "conduction_band_bottom_eV": 1.3}}, "host_static_permittivity_in_r²SCAN_principal_values": [17.0, 17.6, 21.9], "r²SCAN+rVV10": {"moments_and_shares": "within VASP's atomic spheres", "nearest_atoms_of_the_replaced_atom_Å": {"S": [2.44], "Se": [2.56, 2.58]}, "by_charge": {"0": {"nearest_atoms_Å": {"S": [2.98, 3.21, 3.24], "Se": [3.03, 3.05, 3.17, 3.43], "Ge": [3.17, 3.2]}, "guest_off_its_site_Å": 0.57, "largest_move_of_a_host_atom_Å": 0.21, "the_cell's_moment_μB": 0, "highest_filled_orbital": {"eV": -0.13, "percent_on_the_guest": 0}, "lowest_empty_orbital": {"eV": 1.26, "percent_on_the_guest": 1}}}}, "HSE06": {"moments_and_shares": "Hirshfeld's and Voronoi's, in our DFT code", "nearest_atoms_of_the_replaced_atom_Å": {"S": [2.43], "Se": [2.56, 2.56]}, "by_charge": {"0": {"nearest_atoms_Å": {"S": [2.97, 3.23, 3.25], "Se": [3.02, 3.04, 3.19, 3.47], "Ge": [3.21, 3.25]}, "guest_off_its_site_Å": 0.54, "largest_move_of_a_host_atom_Å": 0.23, "the_cell's_moment_μB": 0, "highest_filled_orbital": {"eV": -0.13, "percent_on_the_guest": 0}, "lowest_empty_orbital": {"eV": 1.63, "percent_on_the_guest": 1}}}}, "DD-RSH-CAM": {"moments_and_shares": "Hirshfeld's and Voronoi's, in our DFT code", "nearest_atoms_of_the_replaced_atom_Å": {"S": [2.44], "Se": [2.56, 2.57]}, "by_charge": {"0": {"nearest_atoms_Å": {"S": [2.97, 3.23, 3.25], "Se": [3.02, 3.04, 3.18, 3.47], "Ge": [3.21, 3.25]}, "guest_off_its_site_Å": 0.53, "largest_move_of_a_host_atom_Å": 0.23, "the_cell's_moment_μB": 0, "highest_filled_orbital": {"eV": -0.12, "percent_on_the_guest": 0}, "lowest_empty_orbital": {"eV": 1.58, "percent_on_the_guest": 1}}}}}, "structure": {"host": {"relaxed_in": "r²SCAN+rVV10", "relaxed_by": "our DFT code", "cell": {"a": 5.879, "b": 5.879, "c": 11.485, "alpha": 101.76, "beta": 102.22, "gamma": 100.71}, "sites": [["Ge", "2i", 0.1277, 0.246, 0.1248], ["Ge", "2i", 0.2418, 0.616, 0.6208], ["Ge", "2i", 0.2437, 0.8702, 0.3798], ["Ge", "2i", 0.3627, 0.2547, 0.8678], ["Se", "2i", 0.2075, 0.697, 0.1512], ["Se", "2i", 0.2975, 0.8064, 0.8498], ["Se", "2i", 0.3033, 0.2989, 0.3545], ["S", "2i", 0.1889, 0.2112, 0.6502]], "starting_structure": "an ordered model of a disordered alloy, made by putting other elements into a structure from the Materials Project or the Crystallography Open Database and relaxing it with the learned potential PET-OMat"}, "defect_in_r²SCAN+rVV10": {"supercell_vectors_Å": [[-11.759, 0.017, -0.021], [3.539, -2.952, -10.849], [-3.71, -11.548, 0.007]], "the_16_nearest_atoms_from_the_guest_by_charge_Å": {"0": [["S", -2.9, -0.16, -0.67], ["Se", -0.34, 2.93, -0.68], ["Se", 0.18, -0.12, -3.05], ["Se", 0.71, -2.98, -0.82], ["Ge", -0.75, -2.0, 2.35], ["Ge", 1.87, 1.13, 2.34], ["S", 3.1, -0.18, -0.81], ["S", -1.64, 1.36, 2.44], ["Se", 1.81, -1.47, 2.51], ["Ge", -2.76, -2.52, -0.41], ["Ge", 2.12, 3.31, -0.42], ["Ge", 3.22, -2.58, -0.47], ["Ge", 2.66, 0.22, -3.23], ["Ge", 0.22, -2.6, -3.36], ["Ge", -3.17, 0.16, -3.02], ["Ge", -0.76, 3.12, -3.16]]}}}, "notes": {"on all the methods": ["Charges from +2 to −2 were calculated, in a supercell of 64 atoms whose images lie 11.8 Å apart. There, at one mean-value k-point, away from Γ, VASP relaxed 64 defect structures with PBEsol, and then, with r²SCAN+rVV10, the best at each charge that the defect held. A relaxation stops, often at its first step in the second functional, once it is predicted to gain under 4 meV more in the first or 8 meV in the second (16 after its first step), and that gain is counted. One that runs out of steps may have up to 50 meV left. The size correction (after Kumagai and Oba) uses a static permittivity of 17 to 22 by axis. Of the structures in PBEsol, 4 began from random distortions on the reported site, at a charge of 0. Where PBEsol left other forms near the best there, the lowest few were relaxed in r²SCAN+rVV10 too. That stage found no clearly lower state that is counted. Each of three sites of Ge had its own search through the charges. The numbers here are for the site Ge3, on which the defect costs least in r²SCAN+rVV10, to within 0.1 eV, in mid-gap. Of the four sites that Ge has, only three were calculated.", "The levels on the other sites are only for information, and are from r²SCAN+rVV10's energies in the first supercell, counted from HSE06's valence-band top. On Ge2 it costs 0.03 eV more in mid-gap, and has no level in the gap. On Ge1 it costs 0.07 eV more in mid-gap, and has no level in the gap.", "An electron that might trap itself beside it wasn't sought.", "Only the nearest neighbours are listed, so longer bonds may be left out.", "An element's sites are numbered in the order in which the structure lists them.", "Every value leaves out spin–orbit coupling, which in r²SCAN+rVV10 hardly changes the host's gap.", "The host was relaxed with its symmetry kept. On a coarser k-mesh that both codes took, VASP's gap with the supercell's PAW files differs from our DFT code's in HSE06 by −0.006 eV (−0.4%), and in DD-RSH-CAM by +0.026 eV (+1.8%).", "DD-RSH-CAM's share of exact exchange comes from the electronic permittivity in r²SCAN, and wasn't made self-consistent. Fitted to the screening in the random-phase approximation on r²SCAN's bands, its inverse range is 1.24 Å⁻¹.", "The search can still miss a lower structure. In 91 settled defects of a random sample, twelve further random starting structures at each charge that they held lowered the least energy at some Fermi level by over 0.1 eV in 11, in r²SCAN's first supercell. The median of those falls was 0.4 eV (17% of the gap), and the largest 1.9 eV. Counting unstable charges too, 27 of 424 states fell by over 0.1 eV. This record's values include no such further random structures.", "To scale any error here, 0.1 eV is 6.9% of this crystal's gap in HSE06. The tests and other runs of ours that the methods' notes cite mostly used earlier builds of the programs."], "on r²SCAN+rVV10": ["Aligned by the mean electrostatic potential, HSE06's valence-band top lies 0.16 eV below r²SCAN+rVV10's, and its conduction-band bottom 0.19 eV above r²SCAN+rVV10's, whose gap is 1.10 eV with the supercell's settings. Unless it is said below, a deep level stays put while those edges move, so its depth changes by that edge's shift.", "With r²SCAN+rVV10, VASP also relaxed the states that are stable or nearly so in a larger supercell, of 144 atoms whose images lie 15.6 Å apart, and corrected them likewise. That changed their energies by −0.04 eV at 0. In that cell they and the perfect crystal were last relaxed with four k-points in place of one, which by itself changed their energies by up to 0.04 eV. The results include those changes, while the structures are the first cell's. Any other charge takes the change of the nearest one that was repeated. Counting from the valence-band top, the first cell alone gave no level in the gap.", "The defect is neutral at every Fermi level, with no level in the gap.", "At a charge of 0, it has 3 S at 2.98 to 3.24 Å, 4 Se at 3.03 to 3.43 Å and 2 Ge at 3.17 to 3.20 Å, where Ge had 1 S at 2.43 Å and 2 Se at 2.56 Å, and lies 0.6 Å off the site.", "These energies put the crystal 31 meV per atom above its competing phases of other formulas, so it is taken as level with them, which narrows the chemical potentials' range or fixes them.", "With the Fermi level at the valence-band top, the formation energy is 2.47 eV at a charge of +2. By these runs that charge is never stable, and in a larger cell the defect may not keep it.", "The supercell's shape and volume were held, and the strain around this Sr reaches its images, so the formation energies may be too high or too low.", "The chemical potentials rest on energies at 0 K in r²SCAN+rVV10, by our DFT code, of the elements, the host and any competing phases, each relaxed within its symmetry and searched for lower magnetic states in small cells. Those phases were picked from lists of known and predicted crystals by earlier calculations and learned potentials' estimates, so one may have been missed. Unmeasured cells that seem to be only the host with a little of the guest weren't counted.", "The potentials depend on a compound of which our lists have no measured structure. If it isn't really so stable, the defect would usually cost less."], "on HSE06": ["Our DFT code then relaxed the perfect cell and two of the defect's structures in HSE06, on the same lattice but without dispersion forces. The perfect cell's atoms moved by up to 0.02 Å, which gained 0.02 eV, and the defect's structures were given the same moves beforehand. The valence-band top and the gap of 1.47 eV are HSE06's by our DFT code for the crystal's own cell, whose atoms were relaxed likewise, but on a k-mesh and with its symmetry kept. That widened the gap by 0.01 eV.", "At each structure's end our DFT code searched for a lower electronic state, with the net spin free. The atoms were held in that search, so it can miss a state that is lower only once they have moved. For the states that count it found none more than 0.03 eV lower.", "With r²SCAN+rVV10, VASP also relaxed the states that are stable or nearly so in a larger supercell, of 144 atoms whose images lie 15.6 Å apart, and corrected them likewise. That changed their energies by −0.04 eV at 0. In that cell they and the perfect crystal were last relaxed with four k-points in place of one, which by itself changed their energies by up to 0.04 eV. HSE06 wasn't run in that cell, and its energies at those charges are given the same changes. Any other charge takes the change of the nearest one that was repeated.", "The defect is neutral at every Fermi level, with no level found in the gap. No positive state was found to be stable in the gap. No negative state was found to be stable in the gap.", "Counting from the valence-band top, the study from r²SCAN+rVV10's energies, in HSE06's gap of 1.46 eV on r²SCAN's structure, has no level in the gap.", "At a charge of 0, it has 3 S at 2.97 to 3.25 Å, 4 Se at 3.02 to 3.47 Å and 2 Ge at 3.21 to 3.25 Å, where Ge had 1 S at 2.43 Å and 2 Se at 2.56 Å, and lies 0.5 Å off the site.", "The defect's own relaxation in HSE06 gained 0.04 eV at +2 and 0.02 eV at 0."], "on DD-RSH-CAM": ["Our DFT code then relaxed the perfect cell and two of the defect's structures in DD-RSH-CAM, on the same lattice but without dispersion forces. The perfect cell's atoms moved by up to 0.02 Å, which gained 0.01 eV, and the defect's structures were given the same moves beforehand. The valence-band top and the gap of 1.41 eV are DD-RSH-CAM's by our DFT code for the crystal's own cell, whose atoms were relaxed likewise, but on a k-mesh and with its symmetry kept. That hardly changed the gap. DD-RSH-CAM's share of exact exchange falls from 100% at short range to 8% at long range, which is the inverse of the crystal's electronic permittivity, and is half way between at 0.4 Å.", "At each structure's end our DFT code searched for a lower electronic state, with the net spin free. The atoms were held in that search, so it can miss a state that is lower only once they have moved. For the states that count it found none more than 0.03 eV lower.", "With r²SCAN+rVV10, VASP also relaxed the states that are stable or nearly so in a larger supercell, of 144 atoms whose images lie 15.6 Å apart, and corrected them likewise. That changed their energies by −0.04 eV at 0. In that cell they and the perfect crystal were last relaxed with four k-points in place of one, which by itself changed their energies by up to 0.04 eV. DD-RSH-CAM wasn't run in that cell, and its energies at those charges are given the same changes. Any other charge takes the change of the nearest one that was repeated.", "The defect is neutral at every Fermi level, with no level found in the gap. No positive state was found to be stable in the gap. No negative state was found to be stable in the gap.", "Counting from the valence-band top, the study from r²SCAN+rVV10's energies, in HSE06's gap of 1.5 eV, has no level in the gap.", "At a charge of 0, it has 3 S at 2.97 to 3.25 Å, 4 Se at 3.02 to 3.47 Å and 2 Ge at 3.21 to 3.25 Å, where Ge had 1 S at 2.43 Å, 2 Se at 2.56 Å and 1 Ge at 3.40 Å, and lies 0.5 Å off the site.", "The defect's own relaxation in DD-RSH-CAM gained 0.04 eV at +2 and 0.02 eV at 0."]}, "run_times": ["HSE06 single point, with a search for lower states, in our DFT code (64 atoms): 206 s on 8 vCPUs (AMD EPYC).", "HSE06 relaxation, with a search for lower states, in our DFT code, 3 runs (64 atoms): 131 to 415 s each on 8 vCPUs (AMD EPYC, Intel Xeon).", "HSE06 band edges of the host in our DFT code (16 atoms): 18 s on 16 vCPUs (AMD EPYC).", "HSE06 relaxation of the host's own cell in our DFT code (16 atoms): 236 s on 8 vCPUs (Intel Xeon).", "HSE06 band edges of the host in our DFT code (16 atoms): 35 s on 8 vCPUs (AMD EPYC).", "DD-RSH-CAM single point, with a search for lower states, in our DFT code (64 atoms): 311 s on 8 vCPUs (AMD EPYC).", "DD-RSH-CAM relaxation, with a search for lower states, in our DFT code, 3 runs (64 atoms): 286 to 412 s each on 8 vCPUs (AMD EPYC).", "DD-RSH-CAM band edges of the host in our DFT code (16 atoms): 32 s on 16 vCPUs (AMD EPYC).", "DD-RSH-CAM relaxation of the host's own cell in our DFT code (16 atoms): 495 s on 8 vCPUs (Intel Xeon).", "DD-RSH-CAM band edges of the host in our DFT code (16 atoms): 177 s on 8 vCPUs (Intel Xeon).", "HSE06 single point of a reference in our DFT code, 2 runs (1 to 2 atoms): 14 to 16 s each on 8 vCPUs (AMD EPYC, Intel Xeon).", "r²SCAN+rVV10 single point, with a search for lower states, in our DFT code, 2 runs (64 atoms): 63 to 227 s each on 8 vCPUs (AMD EPYC, Intel Xeon).", "r²SCAN+rVV10 single point of a reference in our DFT code, 2 runs (1 to 2 atoms): 3 to 8 s each on 8 vCPUs (AMD EPYC, Intel Xeon)."]}